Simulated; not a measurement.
{"formula": "CaMgPdGe2", "space_group": "I-4m2", "property": "electric field gradients and quadrupole couplings", "method": {"name": "r²SCAN", "program": "our DFT code", "known_error": "In our tests on 74 crystals, 83 quadrupole couplings of various elements lay typically 10% from the measured ones, and within 25% four times in five, though small ones can be far off."}, "notes": ["The gradients are for atoms at rest. Vzz is the tensor's principal value of largest size. A coupling is the size of eQVzz/h, for the isotope's tabulated quadrupole moment Q (Stone, IAEA, INDC(NDS)-0833, 2021).", "The gradient at Pd is what is left of large parts that cancel. In our repeats of gradients over 0.3 × 10²¹ V/m² that passed our other checks, our DFT code's and VASP's sizes differed by over a quarter at 3 of 36 sites of Pd and 12 of 55 of Pt."], "caution": "Some of these results are doubtful; see the notes after them.", "structure": {"cell": {"a": 4.17, "c": 11.229}, "sites": [["Ca", "2a", 0, 0, 0], ["Mg", "2c", 0, 0.5, 0.25], ["Pd", "2d", 0, 0.5, 0.75], ["Ge", "4e", 0, 0, 0.392]], "relaxed_in": "r²SCAN", "starting_structure": "a calculated one from the Alexandria database"}, "values": {"sites": {"Ca": {"Vzz_1e21_V_per_m2": 0.66, "asymmetry": 0.0, "isotope": "43Ca", "quadrupole_coupling_size_MHz": 0.651, "highest_NQR_line_MHz": 0.14}, "Mg": {"Vzz_1e21_V_per_m2": -0.2, "asymmetry": 0.0, "Vzz_axis": "along c", "isotope": "25Mg", "quadrupole_coupling_size_MHz": 0.949, "highest_NQR_line_MHz": 0.285}, "Pd": {"Vzz_1e21_V_per_m2": -0.92, "asymmetry": 0.0, "isotope": "105Pd", "quadrupole_coupling_size_MHz": 14.6, "highest_NQR_line_MHz": 4.39}, "Ge": {"Vzz_1e21_V_per_m2": -6.89, "asymmetry": 0.07, "isotope": "73Ge", "quadrupole_coupling_size_MHz": 32.7, "highest_NQR_line_MHz": 5.44}}}, "ground_state": {"method": "r²SCAN", "program": "our DFT code", "energy_above_hull_meV_per_atom": 12, "magnetic_order": "none"}, "notes_on_the_results": {"notes": ["At Ca, Pd and Ge, a coarser mesh of k-points may change the gradient by up to a quarter, or by 0.04 × 10²¹ V/m² where it is small."]}, "run_times": {"this_property": ["Our DFT code, r²SCAN single point with electric field gradients, 2 runs (5 atoms): 27 s (1,944 k-points) and 56 s (4,000 k-points) on 4 vCPUs (AMD EPYC)."]}}